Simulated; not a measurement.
{"formula": "Rb2Ag2SnTe4", "space_group": "Fmm2", "property": "Bader charges", "method": {"name": "r²SCAN+rVV10, with Bader's analysis of the density", "program": "our DFT code", "known_error": "In our tests on over 100 crystals, our DFT code's and VASP's mean charges of an element differed by 0.01 e in the median, and by about 0.3 e at most, in perchlorates, where our DFT code's match a calculation with all the electrons."}, "notes": ["A Bader charge is not an oxidation state: in a salt it's usually smaller, and in an alloy it also counts how the atoms share the space.", "Our own script averages the atoms' charges, and gives any maximum of the density on a bond between two like atoms of a non-metal or metalloid to those atoms.", "The values leave out spin–orbit coupling.", "The remaining notes are on the crystal's structure and ground state.", "r²SCAN+rVV10 puts Cu's and Ag's filled d levels too high, so such a compound's gap is typically 0.6 to 1.1 eV too narrow, and can close."], "values": {"mean_charges_e": {"Rb": 0.78, "Ag": 0.12, "Sn": 0.8, "Te": -0.65}, "mean_basin_volumes_Å3": {"Rb": 27.5, "Ag": 22.7, "Sn": 24.6, "Te": 43.4}}, "structure": {"cell": {"a": 12.515, "b": 12.537, "c": 7.62}, "sites": [["Rb", "8b", 0.25, 0.25, 0], ["Ag", "8d", 0.1137, 0, 0.092], ["Sn", "4a", 0, 0, 0.5175], ["Te", "8c", 0, 0.1695, 0.2788], ["Te", "8d", 0.1749, 0, 0.7414]], "relaxed_in": "r²SCAN+rVV10", "starting_structure": "a calculated one, made by putting other elements into a structure from the Materials Project or the Crystallography Open Database and relaxing it with the learned potential PET-OMat"}, "ground_state": {"method": "r²SCAN+rVV10", "program": "our DFT code", "energy_above_hull_meV_per_atom": 0, "magnetic_order": "none"}, "run_times": {"this_property": ["Our DFT code, r²SCAN+rVV10 single point with Bader charges (9 atoms, 5×5×5 k-mesh): 37 s on 4 vCPUs (AMD EPYC)."]}}